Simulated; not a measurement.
{"formula": "VO(HPO4)·2H2O", "space_group": "P2_1/c", "property": "relaxed structure and formation energy", "method": {"name": "r²SCAN+U+rVV10 (U = 1 eV on V)", "program": "dft", "known_error": "On oxides and halides with a U in our tests, it missed measured formation enthalpies by 0.03 eV per atom and volumes by 2% on average. Its competing phases and elements may have used one too. Put on one zero, their energies agreed within 0.13 meV per atom in nine of ten, but about one magnetic run in fifty ended in another state."}, "notes": ["The hull is built from a list of measured and predicted phases of these elements, in the same method. Most of those were relaxed by a learned potential and then loosely by DFT, which in a few left the potential's cell as it was.", "The energies of the metals with a U, and of O₂, F₂ and Cl₂, each have a shift that is fitted to measured formation enthalpies.", "The formation energy leaves out zero-point energy, which matters with so much hydrogen.", "A label such as H1 counts that element's sites, in the structure's order.", "The formation energy is relative to V's fitted energy, H₂ molecules, black P (measured enthalpies usually start from red P or else from white P, which lies higher) and O₂'s fitted energy.", "Our list of phases has no other structure of this formula, so none was compared.", "In our tests on six oxides and oxyhalides of Ti or V with one d electron, the gap in r²SCAN with a U was 0.1 to 0.7 eV too narrow in three, but about 0.8 too wide in the three whose measured gaps are only 0.1 to 0.2 eV.", "r²SCAN+U+rVV10 can choose the wrong magnetic order, or give one to a crystal that really has none.", "A U can give moments to a compound with one d electron that really has none, as it does the metal SrVO₃, and VO₂, whose ions really pair."], "caution": "Some of these results are doubtful; see the notes after them.", "values": {"formation_energy_eV_per_atom": -1.747, "energy_above_hull_meV_per_atom": 0, "band_gap_eV": 1.92, "gap_is_direct": true, "least_direct_gap_eV": 1.92, "density_g_per_cm3": 2.63, "volume_Å3_per_atom": 8.96, "magnetic_order": "antiferromagnetic", "kind_of_order_is_decided_in_this_method": true, "net_moment_μB_per_formula_unit": 0.0, "dimensions_of_bonding": 2, "is_polar": false, "nearest_neighbours_Å": {"H–O": 0.97, "P–O": 1.51, "V–O": 1.63}, "neighbours": {"V": "6 O (1 at 1.63 and 5 at 1.96 to 2.15 Å) [VO₆ octahedron, uneven bonds, angles 79 to 100°]", "H1, H3 and H5": "1 O at 0.97 to 0.98 Å, facing 1 O at 1.79 to 2.00 Å (O–H···O 143 to 160°)", "H2 and H4": "1 O at 0.99 to 1.00 Å, facing 1 O at 1.68 to 1.70 Å (O–H···O 168 to 176°)", "P": "4 O (1 at 1.51, 2 at 1.53 and 1 at 1.58 Å)", "O1": "2 V at 1.63 and 2.15 Å (146° apart)", "O2, O3 and O4": "1 P at 1.51 to 1.53 Å and 1 V at 1.96 to 2.00 Å (P–O–V 128 to 146°)", "O5": "2 H at 0.98 and 0.99 Å (107° apart) and 1 V at 2.03 Å", "O6": "1 H at 1.00 Å and 1 P at 1.58 Å", "O7": "2 H at 0.97 and 0.98 Å (108° apart)"}, "shortest_distances_of_other_pairs_Å": {"V–V": 3.62}, "lowest_mixture_of_other_formulas": [{"formula": "VO(HPO4)·4H2O", "space_group": "P-1", "share_of_atoms": 0.714, "formation_energy_eV_per_atom": -1.545, "structure_is_from": "the Materials Project"}, {"formula": "V(PO4)(OH)", "space_group": "P-1", "share_of_atoms": 0.286, "formation_energy_eV_per_atom": -2.226, "structure_is_from": "OQMD"}], "energy_above_that_mixture_meV_per_atom": -7}, "measured": ["Measured at an unlisted temperature: a = 7.597 Å, b = 7.422 Å, c = 9.466 Å and β = 95.47° (Worzala et al., Acta Crystallographica C, 1998; COD 2007089). The relaxed volume is 5.5% smaller. In the measured cell, the relaxed fractional coordinates put every atom but H within 0.12 Å of its measured place, and every H within 0.31 Å. A measured place of H is often rough, above all where it was found with X-rays, which hardly see H and put it too near the atom that it is bonded to.", "Measured: volume 9.49 Å³/atom (293 K, diffraction).", "Measured: volume 9.51 Å³/atom (diffraction)."], "structure": {"cell": {"a": 7.401, "b": 7.201, "c": 9.448, "beta": 94.39}, "sites": [["V", "4e", 0.024, 0.1405, 0.2539], ["H", "4e", 0.1833, 0.0146, 0.0413], ["H", "4e", 0.337, 0.0232, 0.1685], ["H", "4e", 0.3596, 0.0182, 0.7463], ["H", "4e", 0.4807, 0.6697, 0.8882], ["H", "4e", 0.447, 0.1744, 0.8481], ["P", "4e", 0.2264, 0.6516, 0.988], ["O", "4e", 0.0636, 0.1407, 0.7879], ["O", "4e", 0.1217, 0.6785, 0.428], ["O", "4e", 0.1781, 0.475, 0.9067], ["O", "4e", 0.2049, 0.6338, 0.1471], ["O", "4e", 0.226, 0.0853, 0.1265], ["O", "4e", 0.4353, 0.6939, 0.983], ["O", "4e", 0.4703, 0.0902, 0.7712]], "relaxed_in": "r²SCAN+U+rVV10 (U = 1 eV on V)", "before_relaxation": {"source": "a measured one from the Crystallography Open Database", "space_group": "P2_1/c", "cell": {"a": 7.597, "b": 7.422, "c": 9.466, "beta": 95.47}, "sites": [["V", "4e", 0.0242, 0.1469, 0.2571], ["H", "4e", 0.188, 0.039, 0.053], ["H", "4e", 0.311, 0.041, 0.16], ["H", "4e", 0.391, 0.034, 0.755], ["H", "4e", 0.457, 0.67, 0.913], ["H", "4e", 0.469, 0.151, 0.83], ["P", "4e", 0.2186, 0.6504, 0.9873], ["O", "4e", 0.0735, 0.1468, 0.7953], ["O", "4e", 0.1212, 0.6838, 0.4238], ["O", "4e", 0.1719, 0.4798, 0.9055], ["O", "4e", 0.1944, 0.634, 0.1447], ["O", "4e", 0.2174, 0.0868, 0.1286], ["O", "4e", 0.4231, 0.6872, 0.9879], ["O", "4e", 0.4754, 0.0832, 0.7694]]}}, "notes_on_the_results": {"notes": ["DFT reaches this structure both by itself and after a learned potential has taken the relaxation's first steps. No distortion of lower symmetry was looked for, except any that an order of spins or orbitals brings, so the crystal may be unstable against one.", "The lowest orders that were compared lie within 1 meV per magnetic atom of each other, so in this method the crystal would order only below about 10 K, if at all, unless other pairs of spins couple more strongly.", "Its volume ends 6% smaller than in the measured structure from which it began. The calculation leaves out thermal and zero-point expansion.", "Through its 6 O, V shares corners with 2 V (V–O–V 146°) and 3 P. Through its 4 O, P shares corners with 3 V.", "The strongest bonds, judged by their lengths, form layers and separate H₂O groups, and the shortest contact between those is H–O at 1.68 Å. Between atoms other than H it is O–O at 2.66 Å.", "The relaxed crystal is itself among the listed phases, one from the Materials Project, and the Materials Project or the COD lists a sample in its space group.", "Occupations of the d shells' natural orbitals, out of 1 for each spin, with U = 1 eV on V: V, majority 0.99, 0.36, 0.28, 0.27, 0.23 and minority 0.31, 0.23, 0.21 × 2, 0.08.", "The electrons with a U may settle in several states, and this is the lowest that a search found in this cell.", "The band gap is direct, at Γ."]}, "run_times": {"relaxation_and_ground_state": ["The learned potential PET-OMat, first guess at the structure, which DFT may not use (56 atoms): 17 s on 4 vCPUs (Intel Xeon).", "r²SCAN+U+rVV10 single point, 25 runs: from 8 s (56 atoms, 24 k-points, light settings) to 37 s (112 atoms, 12 k-points, spin-polarised, light settings) on 16 vCPUs (AMD EPYC), summing to 9.1 min.", "r²SCAN+U+rVV10 search for the lowest filling of the orbitals, 3 runs (56 atoms, 6 k-points, spin-polarised, light settings): 31 to 52 s each on 16 vCPUs, summing to 2.2 min.", "r²SCAN+U+rVV10 relaxation, 5 runs (56 atoms, spin-polarised): from 39 s (12 k-points, 10 steps) to 2.5 min (80 k-points, 3 steps) on 16 vCPUs (AMD EPYC), summing to 6.0 min.", "r²SCAN+U+rVV10 single point with band energies, 2 runs (56 atoms, 80 k-points, spin-polarised): 77 s (bands at 25 k-points) and 2.2 min (bands at 69 k-points) on 16 vCPUs (AMD EPYC).", "Together these used 5.6 vCPU-hours."]}}